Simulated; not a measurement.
{"formula": "Ta4C3N", "space_group": "Pm-3m", "property": "surface energy and work function", "of": {"face": "(2 1 0)", "terminations": ["TaC (out of Ta2CN), with Ta2C2 at 0.99 Å beneath it as cut", "TaN (out of Ta2CN), with Ta2C2 at 0.99 Å beneath it as cut"]}, "method": {"name": "r²SCAN on a slab", "program": "dft", "known_error": "In our r²SCAN tests, work functions were 0.2 eV too low on average and up to 0.7 (37 faces of 16 crystals), and five elements' mean surface energies within 21% of measurement; compounds' are untested."}, "notes": ["The surface stress is rough: in our test on one face of a metal, it went from 0.8 to 1.9 N/m with the mesh and the thickness.", "The cut shares one plane's atoms unevenly between the two sides, and a face that ends in a whole plane can have very different values.", "The cut breaks 45.3 Ta–Ta (3.14 Å), 20.4 Ta–C (2.22 Å) and 6.8 Ta–N (2.22 Å) bonds per nm², for the two new faces together.", "The slab's two sides differ, so its energy and stress are their means, and any pair of numbers is in the order of the terminations.", "The slab is bare and stoichiometric. A learned potential (PET-OMat) chose its cut and starting positions, from which r²SCAN relaxed it, with its middle held. A reconstruction may have been missed, and no other thickness was tried.", "The values leave out spin–orbit coupling."], "values": {"mean_surface_energy_J_per_m2": 2.47, "work_function_eV": [3.92, 3.39], "mean_tensile_surface_stress_averaged_over_directions_N_per_m": 2.6, "outer_atoms_move_out_from_slab_middle_A": [{"Ta": -0.24, "C": 0.02}, {"Ta": -0.21, "N": -0.04}]}, "structure": {"cell": {"a": 4.445}, "sites": [["Ta", "1a", 0, 0, 0], ["Ta", "3c", 0, 0.5, 0.5], ["C", "3d", 0.5, 0, 0], ["N", "1b", 0.5, 0.5, 0.5]], "relaxed_in": "r²SCAN", "starting_structure": "an ordered model of a disordered alloy, made by putting other elements into a structure from the Materials Project or the Crystallography Open Database and relaxing it with the learned potential PET-OMat", "slab": {"atoms": 48, "thickness_A": 11.9, "surface_cell": {"a": 4.45, "b": 9.94, "gamma": 90.0}}}, "ground_state": {"method": "r²SCAN", "program": "dft", "energy_above_hull_meV_per_atom": 81, "magnetic_order": "none"}, "notes_on_the_results": {"notes": ["Another cut of this face gives 2.34 J/m², as the mean of its two sides."]}, "run_times": {"this_property": ["The learned potential PET-OMat, first guess at the structure, which DFT may not use (8 atoms): 7 s on 4 vCPUs (Intel Xeon).", "The learned potential PET-OMat, screening and relaxations of candidate slabs, 3 runs (at most 112 atoms): from 34 s to 46 s (both of those: 1 face) on 16 vCPUs, summing to 2.0 min.", "r²SCAN relaxation in a fixed cell, 4 runs (cell with vacuum): from 11 s (24 atoms, 81 k-points, 6 steps) to 4.2 min (32 atoms, 54 k-points, 7 steps) on 16 vCPUs, summing to 6.9 min.", "r²SCAN single point, 4 runs (cell with vacuum): from 16 s (24 atoms, 169 k-points) to 90 s (48 atoms, 78 k-points) on 16 vCPUs, summing to 4.0 min.", "r²SCAN single point, 3 runs (8 atoms): from 14 s (2,535 k-points) to 34 s (2,574 k-points) on 4 vCPUs (AMD EPYC), summing to 73 s.", "Together these used 3.5 vCPU-hours.", "These runs were for 4 cuts of its faces together."]}}